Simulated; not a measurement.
{"formula": "Cu2CdSnTe3S", "space_group": "Cm", "property": "point defect", "of": {"defect": "F on Te's site", "site": ["Te", "4b", 0.1336, 0.25, 0.763]}, "method": {"name": "HSE06 supercell at one k-point, with the atoms held where r²SCAN+rVV10 left them after a search in PBEsol, and corrected for its size", "program": "VASP 6.6.1, with our DFT code for the band gap and the permittivities, and pydefect 0.10.1 for the correction"}, "notes": ["Only the nearest neighbours are listed, so longer bonds may be left out.", "The remaining notes are on the crystal's structure and ground state.", "The ground state's two gaps alone don't show whether spin–orbit coupling has inverted the bands.", "r²SCAN+rVV10 puts Cu's and Ag's filled d levels too high, so such a compound's gap is typically 0.6 to 1.1 eV too narrow, and can close."], "caution": "Some of these results are doubtful; see the notes after them.", "values": {"host_band_gap_eV": 0.73}, "structure": {"cell": {"a": 8.544, "b": 8.569, "c": 7.3, "beta": 125.2}, "sites": [["Cu", "4b", 0, 0.2241, 0], ["Cd", "2a", 0.4687, 0, 0.4588], ["Sn", "2a", 0.0053, 0, 0.4693], ["Te", "2a", 0.6062, 0, 0.1873], ["Te", "4b", 0.1336, 0.25, 0.763], ["S", "2a", 0.101, 0, 0.2046]], "relaxed_in": "r²SCAN+rVV10", "starting_structure": "a calculated one from the Open Quantum Materials Database"}, "ground_state": {"method": "r²SCAN+rVV10", "program": "our DFT code", "energy_above_hull_meV_per_atom": 32, "magnetic_order": "none"}, "notes_on_the_results": {"notes": ["Charges from +1 to −1 were calculated, in a supercell of 48 atoms whose images lie 11.3 Å apart. There, at one mean-value k-point, away from Γ, VASP relaxed twelve defect structures with PBEsol, and then, with r²SCAN+rVV10, the best at each charge that the defect held. A relaxation stops, often at its first step in the second functional, once it is predicted to gain under 4 meV more in the first or 8 meV in the second, and that gain is counted. One that runs out of steps may have up to 50 meV left. The size correction (after Kumagai and Oba) uses a static permittivity of 12.5 to 14.3 by axis, from our DFT code's perturbation theory with r²SCAN. That functional gives this crystal a direct gap of only 0.22 eV, so the permittivity is a rough one, from a coarse k-mesh that avoids the points of high symmetry. Of two sites it is on the one that is lowest at a charge of +1, by 0.20 eV in PBEsol. Its other charges were started only there, and on another site its levels may differ.", "VASP then ran HSE06 on three of the defect's structures and on the perfect cell, with the atoms held. Those are the states that were stable in r²SCAN or might become so, and the hybrid hasn't tested any other charge. The valence-band top is the perfect cell's highest level, moved by r²SCAN's step from its k-point to the true top, and the gap of 0.7 eV is HSE06's by our DFT code. These values leave out spin–orbit coupling, which narrows the ground state's gap by 0.08 eV.", "As the Fermi level rises through the gap, the defect's charge seems to go from +1 to −1. (+1/−1) isn't settled: at a charge of 0, not every starting structure settled in the search for a distortion that traps its electron. Whatever that state's energy, the charges +1 and −1 cross 0.57 eV above the valence-band top and 0.16 eV below the conduction-band bottom, so the donor level is at least that deep. The charge of −1 may not be stable at all, since the state at a charge of 0 may lie lower.", "Counting from the valence-band top, the study from r²SCAN+rVV10's energies, in the same gap, has (+1/−1) at 0.42 eV.", "At a charge of +1, it has 1 Sn at 2.04 Å and 1 Cd at 2.36 Å, where Te had 2 Cu at 2.57 Å, 1 Sn at 2.77 Å and 1 Cd at 2.81 Å (of which 2 Cu are now 3.95 Å away), and lies 1.2 Å off the site. At a charge of −1, it has 1 Cu at 2.05 Å, 1 Cd at 2.23 Å and 1 Sn at 2.90 Å, where Te had 2 Cu at 2.57 Å, 1 Sn at 2.77 Å and 1 Cd at 2.81 Å (of which 1 Cu is now 3.38 Å away), and lies 0.9 Å off the site.", "Not every starting structure settled in the search for a distortion that traps an electron at a charge of +1, so a lower state at a charge of 0 may have been missed.", "These further numbers aren't settled. By HSE06's own states, at +1, 0 and −1, (+1/0) lies 0.05 eV inside the conduction band."], "on_the_method": {"known_error": "Twenty donors' levels were 0.13 eV from measured ones on average, but the eight deeper than 0.1 eV were 0.3 off and the worst 1.2."}}, "run_times": {"this_property": ["Our DFT code, r²SCAN single point, 2 runs (8 atoms): 8 s (45 k-points) and 16 s (180 k-points) on 4 vCPUs (AMD EPYC).", "Our DFT code, r²SCAN single point with band energies (8 atoms, 5×5×5 k-mesh, bands at 172 k-points): 20 s on 16 vCPUs (AMD EPYC).", "Our DFT code, r²SCAN single point with band energies, 2 runs (8 atoms, 5×5×5 k-mesh): 13 s (bands at 10 k-points) and 15 s (bands at 15 k-points) on 4 vCPUs (AMD EPYC).", "Our DFT code, HSE06 single point with band energies, 2 runs (8 atoms, 75 k-points): 96 s (bands at 5 k-points) and 2.2 min (bands at 3 k-points) on 16 vCPUs.", "Our DFT code, HSE06 single point (8 atoms, 75 k-points): 1.9 min on 16 vCPUs (Intel Xeon).", "Our DFT code, r²SCAN single point with band energies (8 atoms, 100 k-points, bands at 4 k-points): 23 s on 4 vCPUs (Intel Xeon 6975P-C).", "Our DFT code, r²SCAN DFPT permittivity and Born charges with their ground state (8 atoms, 45 k-points): 7.6 min on 4 vCPUs (AMD EPYC 9R45).", "Our DFT code, r²SCAN DFPT Γ-point phonons with their ground state (8 atoms, 45 k-points): 41 min on 4 vCPUs (Intel Xeon 6975P-C).", "pydefect, finite-size charge corrections, 18 runs: 2 to 3 s each on 4 vCPUs (AMD EPYC), summing to 44 s.", "Its runs, timed or not, include those on the perfect crystal, and the semilocal search for the defect's structures."]}}